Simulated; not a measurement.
{"formula": "Ba2Ca2Bi2S", "space_group": "I4/mmm", "property": "band gap under pressure", "method": {"name": "r²SCAN+rVV10, from cells of slightly less and more volume with the shape and atoms relaxed, at 0 K", "program": "dft", "known_error": "In our tests of r²SCAN on nine mostly stiff crystals without moments, the gap's dE/d ln V was on average 1.0 eV from the measured one and its dE/dP 7 meV per GPa, though a soft crystal's error per GPa can be many times that."}, "notes": ["The remaining notes are on the crystal's structure and ground state.", "The ground state's two gaps alone don't show whether spin–orbit coupling has inverted the bands.", "Without spin–orbit coupling, the gap in r²SCAN+rVV10 of a compound of Pb, Bi or Po can be far wider than the real one, as it is in PbTe and Bi₂Te₃.", "With spin–orbit coupling a gap in r²SCAN+rVV10 is usually too narrow, unless the bands are inverted, so it needn't be nearer the real one than the gap without."], "caution": "Some of these results are doubtful; see the notes after them.", "values": {"gap_slope_with_pressure_meV_per_GPa": -48.9, "gap_slope_with_log_volume_eV": 1.78, "least_direct_gap_slope_with_log_volume_eV": 1.78, "hydrostatic_bulk_modulus_GPa": 36.5}, "structure": {"cell": {"a": 5.262, "c": 18.177}, "sites": [["Ba", "4e", 0, 0, 0.173], ["Ca", "4c", 0, 0.5, 0], ["Bi", "4e", 0, 0, 0.373], ["S", "2a", 0, 0, 0]], "relaxed_in": "r²SCAN+rVV10", "starting_structure": "a calculated one from the Alexandria database"}, "ground_state": {"method": "r²SCAN+rVV10", "program": "dft", "energy_above_hull_meV_per_atom": 0, "band_gap_eV": 0.79, "band_gap_with_spin_orbit_eV": 0.28, "magnetic_order": "none"}, "notes_on_the_results": {"notes": ["With 2% less and more volume (steps of 0.02 in ln V), and the shape and atoms relaxed, the pressure changes by +0.76 and −0.70 GPa, which is a bulk modulus of 36.5 GPa. Each 1% of volume changes a by 0.31% and c by 0.37%.", "The r²SCAN+rVV10 gap changes by −37 meV when squeezed and by +35 meV when stretched, so dE/d ln V is 1.78 eV and dE/dP is −48.9 meV per GPa.", "The gap stays direct, so the least direct gap has nearly the same slope.", "Spin–orbit coupling more than halves the gap in r²SCAN+rVV10, so these values, which leave it out, may be far off."]}, "run_times": {"this_property": ["r²SCAN+rVV10 relaxation in a fixed cell, 5 runs (7 atoms, 147 k-points): from 7 s (1 step) to 11 s (4 steps) on 16 vCPUs (AMD EPYC), summing to 44 s.", "r²SCAN+rVV10 single point with band energies, 3 runs (7 atoms, 100 k-points): from 10 s (bands at 21 k-points) to 15 s (bands at 18 k-points) on 4 vCPUs (AMD EPYC), summing to 39 s.", "Together these used 14 vCPU-minutes."]}}